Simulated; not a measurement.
{"formula": "BiSeBr", "space_group": "P6_3mc", "property": "refractive index and optical absorption", "method": {"name": "r²SCAN with spin–orbit coupling, by independent particles, with the shift that would give HSE06's gap without the coupling, and without excitons, local fields or phonons", "program": "dft", "known_error": "In our tests it missed 15 measured gaps of compounds of Tl, Pb or Bi by 0.4 eV on average, mostly too low, and eight refractive indices were 4% too high."}, "notes": ["Each transition is smeared by 0.1 eV, which limits how well an onset is placed.", "Local fields would lower the index and the absorption most for light polarised perpendicular to its layers. In our tests on four layered semiconductors, that index less the one within the layers was 0.2 to 0.6 too high, so a large birefringence may be half the real one, and a small one many times too small or of the wrong sign.", "The remaining notes are on the crystal's structure and ground state.", "Without spin–orbit coupling, the gap in r²SCAN+rVV10 of a compound of Pb, Bi or Po can be far wider than the real one, as it is in PbTe and Bi₂Te₃.", "With spin–orbit coupling a gap in r²SCAN+rVV10 is usually too narrow, so it needn't be nearer the real one than the gap without."], "caution": "Some of these results are doubtful; see the notes after them.", "structure": {"cell": {"a": 4.126, "c": 12.862}, "sites": [["Bi", "2b", "1/3", "2/3", 0], ["Se", "2b", "1/3", "2/3", 0.3801], ["Br", "2a", 0, 0, 0.1501]], "relaxed_in": "r²SCAN+rVV10", "starting_structure": "a calculated one from the Alexandria database"}, "values": {"refractive_index_at_long_wavelengths": 3.13, "electronic_permittivity": 9.78, "refractive_index_at_589_nm": 3.6, "refractive_index_at_589_nm_by_polarisation": {"across c": 3.76, "along c": 3.25}, "birefringence_at_long_wavelengths": 0.375, "birefringence_at_589_nm": 0.513, "abbe_number": null, "onset_of_direct_absorption_at_1_per_μm_eV": 1.04, "onset_above_band_gap_eV": 0.01, "onset_of_direct_absorption_at_10_per_μm_eV": 1.95, "direct_absorption_at_589_nm_per_μm": 14, "efficiency_of_an_ideal_solar_cell_0.5_μm_thick_by_direct_absorption_percent": 30.3}, "ground_state": {"method": "r²SCAN+rVV10", "program": "dft", "energy_above_hull_meV_per_atom": 7, "magnetic_order": "none"}, "notes_on_the_results": {"notes": ["Every transition is moved up by 0.26 eV, which without the coupling would make the least direct gap 1.88 eV, as in HSE06. The coupling narrows r²SCAN's least direct gap by 0.84 eV, to 0.79 eV, which the shift makes 1.04 eV. It narrows r²SCAN's band gap by 0.82 eV, and the same change turns the 1.85 eV in HSE06 into 1.04 eV.", "Some polarisation reaches 1 per μm at 1.04 eV, and at 1.40 eV all of them do, a spread of 0.36 eV. By axis, it is first reached at 1.04 eV across c and 1.40 eV along c.", "Up to 8 eV, the mean ε₂, smoothed by 0.1 eV, has peaks of 13 at 3.3 eV, 11 at 5.4 eV and 2.4 at 7.5 eV.", "Light of 589 nm lies above the direct gap, so the index there is the real part of a complex one, which we haven't tested and which can change fast with the wavelength. The mean index rises by 0.0285 from 656 to 486 nm, for an Abbe number of 91.0, which doesn't count, since the crystal absorbs at or near those wavelengths.", "Sunlight (AM1.5G) offers 46.4 mA/cm² above the band gap of 1.04 eV, of which a film 500 nm thick on a mirror, with no reflection at its front, absorbs 44.2. With only the radiative loss of a perfect absorber with that gap, a film's efficiency would be 30.3%.", "Without the coupling, by the same functional and shift, absorption would reach 1 per μm at 1.97 eV, which is 0.12 eV above its band gap of 1.85 eV; the spread between polarisations would be 0.12 eV; at 589 nm the absorption would be 1.8 per μm and the index 3.34; a film's efficiency would be 21.4%.", "The remaining notes are on the crystal's structure and ground state.", "The crystal lies 7 meV per atom above another structure of this formula, one from the Materials Project in space group Pnma."]}, "run_times": {"this_property": ["r²SCAN single point, 2 runs (6 atoms): 7 s (72 k-points) and 9 s (243 k-points) on 4 vCPUs (Intel Xeon).", "r²SCAN single point with band energies, 2 runs (6 atoms, 72 k-points): 13 s (bands at 13 k-points) and 22 s (bands at 48 k-points) on 4 vCPUs (Intel Xeon).", "HSE06 single point with band energies (6 atoms, 72 k-points, bands at 1 k-point): 17 s on 16 vCPUs (Intel Xeon).", "r²SCAN+SOC single point with band energies (6 atoms, 72 k-points, with a search for the band edges over many further k-points): 12 s on 16 vCPUs (Intel Xeon).", "r²SCAN+SOC single point with independent-particle optics (6 atoms, 300 k-points, 19,200-point k-mesh for the optics, 144 bands): 15 min on 16 vCPUs (Intel Xeon).", "r²SCAN single point with independent-particle optics (6 atoms, 300 k-points, 19,200-point k-mesh for the optics, 72 bands): 2.3 min on 16 vCPUs (Intel Xeon).", "r²SCAN single point with independent-particle optics (6 atoms, 147 k-points, 72 bands, k·p interpolation between the k-points): 30 s on 4 vCPUs (Intel Xeon).", "Together these used 4.8 vCPU-hours."]}}